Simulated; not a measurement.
{"formula": "TlBaVO4", "space_group": "Pnma", "property": "lattice thermal conductivity", "of": {"temperature_K": 300}, "method": {"name": "harmonic phonons by finite displacements in r²SCAN", "program": "Our DFT code for the forces and phonopy 4.13 for the interpolation, with our own scripts for the force constants and sums", "known_error": "In our tests of r²SCAN, 11 of 136 crystals with a measured structure had an imaginary mode, and in 7 crystals whose lowest mode was at 20i to 73i cm⁻¹, VASP's lay within 9 cm⁻¹ of it."}, "notes": ["The vibrations are calculated without spin–orbit coupling, which can shift them with such heavy atoms.", "The remaining notes are on the crystal's structure and ground state.", "In our tests on thirteen oxides of pentavalent V, the gap in r²SCAN was from 13% narrower than the measured one to 30% wider, and more often wider.", "With spin–orbit coupling a gap in r²SCAN is usually too narrow, so it needn't be nearer the real one than the gap without."], "structure": {"cell": {"a": 7.926, "b": 5.897, "c": 10.452}, "sites": [["Tl", "4c", 0.171, 0.25, 0.0723], ["Ba", "4c", 0.496, 0.25, 0.7961], ["V", "4c", 0.2201, 0.25, 0.4201], ["O", "4c", 0.0049, 0.25, 0.4269], ["O", "4c", 0.2928, 0.25, 0.5751], ["O", "8d", 0.2143, 0.5073, 0.8448]], "relaxed_in": "r²SCAN", "starting_structure": "a measured one from the Crystallography Open Database"}, "values": {"conductivity_W_per_m_K": null}, "ground_state": {"method": "r²SCAN", "program": "our DFT code", "energy_above_hull_meV_per_atom": 0, "magnetic_order": "none"}, "notes_on_the_results": {"notes": ["No conductivity was calculated, since the Boltzmann equation needs every phonon to be real.", "There are imaginary modes at 2 of the 8 wavevectors that were calculated. The lowest calculated mode is 21i cm⁻¹ at Γ. It has 35% of its kinetic energy on Tl, 33% on Ba and 29% on O, and moves the atoms mostly along b. O moves furthest. So the crystal would probably distort at 0 K, unless zero-point motion prevents it. Heat can make such a structure stable, which harmonic phonons can't show."]}, "run_times": {"this_property": ["Our DFT code, r²SCAN single point, 50 runs: from 30 s (28 atoms, 32 k-points) to 3.8 min (56 atoms, 16 k-points) on 4 vCPUs, summing to 82 min.", "Our DFT code, r²SCAN single point, 60 runs: from 9 s (28 atoms, 32 k-points) to 1.8 min (56 atoms, 16 k-points) on 16 vCPUs, summing to 32 min.", "Our DFT code, r²SCAN DFPT permittivity and Born charges with their ground state (28 atoms, 24 k-points, further k-points of its own for the field's response): 89 s on 4 vCPUs (Intel Xeon 6975P-C).", "phonopy, phonon spectrum and thermal properties from given force constants (28 atoms): 5 s on 4 vCPUs (AMD EPYC).", "phonopy, phonon density of states from given force constants (28 atoms): 3 s on 4 vCPUs (AMD EPYC).", "Together these used 14 vCPU-hours."]}}